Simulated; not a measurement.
{"material": "TiN on ZnSe(001)", "family": "semiconductors under one contact", "design": {"semiconductor": "ZnSe", "face": "(001)", "contact": "TiN"}, "name": "TiN on ZnSe(001)", "semiconductor": "ZnSe", "semiconductor_face": "(001)", "contact": "TiN", "contact_structure": "rock salt", "contact_space_group": "Fm-3m", "spin": "none, so any magnetic order is left out", "terminating_element": null, "segregated_element": null, "method": "Periodic cells of alternating semiconductor and contact, each with two interfaces and its own orientation of the contact, which takes the strain. The learned potential PET-MAD chose each cell's endings and arrangement. Our DFT code then relaxed all but the semiconductor's middle in r²SCAN (PAW, 480 eV). A barrier joins r²SCAN's Fermi level to the bulk's HSE06 band edges through the electrostatic potential in that middle, with spin–orbit coupling in the valence edge. It and the interface energy are means of the cell's two interfaces. The interface energy is against the bulk semiconductor and the strained contact, whose strain energy is the learned potential's, at the chemical potentials given, which are in the middle of any range that is left free, and against the pure element for any added atoms. That with no reservoir has each cell at the potentials that favour it least, of those that the two crystals allow. A relaxation has settled once its forces are under 0.12 eV/Å and the next step promises under 0.03 eV, or once they are under 0.35 eV/Å and two steps have gained under 0.03 eV.", "check_against_measurements": {"summary": "The calculated electron barriers were compared with 84 published values, for cleanly laid metals and a few silicides on 16 semiconductors, and their difference between two semiconductors under one contact was 0.42 eV off (root mean square), or 0.38 eV without two partly finished cases. Diamond, SiC, GaN and ZnO were then set aside, as their barriers had been 0.6 to 1.2 eV off in separate checks of changing the contact, and on the other eleven it was 0.30 eV off, against 0.58 eV for predicting none, with barriers that were 0.16 eV too low on average, and nearly 0.4 eV on ZnS, ZnTe and CdTe. The difference between two contacts on one III–V crystal was worse than predicting none, and so was that between two nitrides or other such compounds on Si or Ge. On Ge, counting a later comparison, six of the seven contacts that were calculated under 0.35 eV measure 0.49 to 0.60. The ordered alloys, InAs, GaSb, AlSb, AlP, BP, BAs, BeTe, CdSe, the polar faces of CdS, compound contacts on any of these but Si and Ge, hole barriers, interface energies and the effect of changing the face are unchecked.", "properties": {"electron barrier": {"bar": "missed, with an error in a change of 0.42 eV, against a bar of 0.40 and 1.50 for predicting no change, once two partly finished cases are counted", "least_change_taken_as_resolved": "0.45 eV"}}, "failed": {"a barrier's change between two contacts on one III–V crystal": "an error in a change of 0.22 eV, against a bar of 0.40 and 0.17 for predicting no change", "a barrier's change between two nitrides or other such compounds on Si or Ge": "an error in a change of 0.36 eV, against a bar of 0.40 and 0.26 for predicting no change"}}, "notes": ["with one cell, the barrier is that of the arrangement found, and another search could give a different one", "every interface is clean and at 0 K; the search lets the outer 3 to 4 Å of each crystal mix, which for a reactive metal can take up most or all of the contact, as that may be only 11 Å thick", "the search is short and can miss the lowest arrangement, and the barriers have no image lowering or band bending", "the k-mesh is shifted to leave out the zone's centre, so states at a band's very edge aren't sampled; a negative barrier means that the Fermi level lies in the band, and its size is rough", "VASP supplied the band edges' small steps from the k-mesh to the true extrema, and the spin–orbit shift"], "caution": "Some of these results are doubtful; see the notes after them.", "electron_barrier_eV": 1.02, "hole_barrier_eV": 1.27, "hse06_band_gap_eV": 2.29, "interface_energy_J_per_m2": 1.23, "interface_energy_with_no_reservoir_J_per_m2": 2.04, "values_are": "means over the cells", "cells_without_a_result": 0, "barrier_standard_error_eV": 0.14, "barrier_standard_error_is": "from the 0.14 eV by which such a contact's cells usually scatter", "chemical_potentials_against_the_elements_eV": {"Zn": -0.85, "Se": -0.85, "Ti": -1.95, "N": -1.95}, "cells": [{"contact_face": "(100)", "contact_strains_percent": [-0.2, -0.2], "area_angstrom2": 80.3, "formula": "N61Se45Ti63Zn40", "electron_barrier_eV": 1.02, "hole_barrier_eV": 1.27, "interface_energy_J_per_m2": 1.23, "k_mesh": [4, 4, 1], "largest_force_eV_per_angstrom": 0.034, "relaxation_settled": true, "thickest_mixed_layer_angstrom": 0.0, "contact_atoms": 124, "contact_atoms_over_3.6_angstrom_from_the_semiconductors": 92, "structure_from_the_learned_potential": {"lattice_angstrom": [[4.007, 8.015, 0.0], [-8.015, 4.007, 0.0], [-2.584, -1.286, 40.588]], "species": ["Ti", "N", "N", "N", "N", "N", "Ti", "Ti", "Ti", "Ti", "N", "N", "N", "N", "Ti", "Ti", "Ti", "Ti", "Ti", "N", "N", "N", "Ti", "N", "Ti", "Ti", "Ti", "Ti", "Ti", "Ti", "N", "N", "N", "N", "Ti", "Se", "Se", "Se", "Se", "Se", "Zn", "Zn", "Zn", "Zn", "Zn", "Se", "Se", "Se", "Se", "Se", "Zn", "Zn", "Zn", "Zn", "Zn", "Se", "Se", "Se", "Se", "Se", "Zn", "Zn", "Zn", "Zn", "Zn", "Se", "Se", "Se", "Se", "Se", "Zn", "Zn", "Zn", "Zn", "Zn", "Se", "Se", "Se", "Se", "Se", "Zn", "Zn", "Zn", "Zn", "Zn", "Se", "Se", "Se", "Se", "Se", "Zn", "Zn", "Zn", "Zn", "Zn", "Se", "Se", "Se", "Se", "Se", "Zn", "Zn", "Zn", "Zn", "Zn", "Se", "Se", "Se", "Se", "Se", "Zn", "Zn", "Zn", "Zn", "Zn", "Se", "Se", "Se", "Se", "Se", "N", "Ti", "N", "N", "N", "Ti", "Ti", "Ti", "Ti", "Ti", "Ti", "N", "Ti", "N", "N", "N", "Ti", "Ti", "Ti", "Ti", "Ti", "N", "N", "N", "N", "Ti", "Ti", "Ti", "Ti", "N", "N", "N", "N", "N", "Ti", "N", "N", "N", "N", "N", "N", "N", "N", "N", "Ti", "Ti", "Ti", "Ti", "Ti", "Ti", "Ti", "Ti", "Ti", "N", "N", "N", "N", "N", "N", "N", "N", "N", "Ti", "Ti", "Ti", "Ti", "Ti", "Ti", "Ti", "Ti", "Ti", "N", "N", "N", "N", "N", "N", "N", "N", "N", "Ti", "Ti", "Ti", "Ti", "Ti", "Ti", "Ti", "Ti", "Ti"], "cartesian_positions_angstrom": [[-0.049, 5.934, -16.131], [-6.059, 3.933, -16.056], [-0.716, 1.275, -16.03], [-3.386, 2.585, -16.029], [-3.403, 9.273, -16.021], [-4.708, 6.609, -16.023], [-4.077, 11.285, -16.082], [-4.038, 4.597, -16.082], [-1.39, 9.922, -16.073], [-6.722, 5.968, -16.069], [1.951, 6.597, -16.011], [-2.049, 5.275, -16.013], [-0.707, 7.939, -16.001], [0.61, 3.935, -15.992], [1.284, 8.595, -16.032], [-2.698, 7.281, -16.023], [-1.383, 3.286, -16.03], [-5.422, 8.601, -16.015], [-6.059, 3.931, -14.055], [-4.06, 11.32, -14.004], [-4.054, 4.564, -14.002], [-6.672, 5.919, -13.992], [2.053, 6.637, -13.961], [-1.428, 9.956, -13.985], [-2.152, 5.237, -13.959], [-0.706, 1.272, -13.92], [-3.419, 9.277, -13.903], [-0.736, 8.056, -13.913], [-3.398, 2.586, -13.899], [-4.688, 6.609, -13.897], [1.332, 8.601, -13.935], [-2.703, 7.305, -13.919], [-1.429, 3.278, -13.934], [-5.408, 8.581, -13.902], [0.635, 3.808, -13.87], [-0.054, 5.955, -12.422], [-0.05, 2.101, -11.414], [0.055, 9.923, -11.387], [-4.162, 6.041, -11.346], [-3.853, 9.91, -11.344], [-1.996, 2.032, -10.022], [-6.126, 5.904, -9.991], [-1.894, 10.113, -9.987], [-2.453, 6.079, -9.734], [2.469, 5.953, -9.718], [-2.013, 4.026, -8.532], [2.023, 8.014, -8.547], [-1.97, 8.071, -8.507], [-6.041, 7.956, -8.512], [-6.017, 4.004, -8.464], [-4.007, 8.011, -7.096], [-4.002, 4.01, -7.081], [0.029, 7.984, -7.095], [-0.015, 4.039, -7.088], [3.998, 8.012, -7.075], [0.007, 10.006, -5.679], [-4.005, 6.014, -5.664], [-4.013, 10.009, -5.666], [-0.008, 2.017, -5.676], [0.002, 6.013, -5.654], [2.004, 6.011, -4.25], [-2.004, 2.004, -4.25], [-2.004, 6.011, -4.25], [-2.004, 10.018, -4.25], [-6.011, 6.011, -4.25], [2.004, 8.014, -2.834], [-2.004, 4.007, -2.834], [-2.004, 8.014, -2.834], [-6.011, 4.007, -2.834], [-6.011, 8.014, -2.834], [-4.007, 8.014, -1.417], [0.0, 0.0, -1.417], [0.0, 4.007, -1.417], [0.0, 8.014, -1.417], [-4.007, 4.007, -1.417], [-4.007, 10.018, 0.0], [0.0, 2.004, 0.0], [0.0, 6.011, 0.0], [0.0, 10.018, 0.0], [-4.007, 6.011, 0.0], [-2.004, 6.011, 1.417], [-2.004, 10.018, 1.417], [-6.011, 6.011, 1.417], [2.004, 6.011, 1.417], [-2.004, 2.004, 1.417], [-2.004, 8.014, 2.834], [-6.011, 4.007, 2.834], [-6.011, 8.014, 2.834], [2.004, 8.014, 2.834], [-2.004, 4.007, 2.834], [0.0, 4.007, 4.25], [0.0, 8.014, 4.25], [-4.007, 4.007, 4.25], [-4.007, 8.014, 4.25], [0.0, 0.0, 4.25], [-0.005, 6.014, 5.664], [-0.002, 10.018, 5.653], [-4.002, 6.006, 5.664], [-3.994, 10.025, 5.679], [-0.016, 1.996, 5.677], [-6.009, 6.004, 7.075], [2.002, 6.014, 7.078], [-1.971, 10.041, 7.095], [-2.037, 1.98, 7.092], [-2.002, 6.01, 7.095], [-6.012, 8.009, 8.464], [-2.064, 8.044, 8.508], [-1.95, 3.973, 8.509], [-6.008, 4.025, 8.542], [1.982, 7.996, 8.537], [-3.951, 4.476, 9.723], [-0.075, 7.545, 9.733], [-4.111, 8.132, 9.99], [0.094, 3.883, 9.987], [3.989, 8.014, 10.02], [-3.896, 6.172, 11.343], [-0.03, 5.844, 11.348], [-3.902, 10.074, 11.4], [-0.097, 1.947, 11.412], [0.026, 9.994, 12.428], [-2.608, 4.637, 13.907], [-1.845, 2.664, 13.882], [-1.332, 7.339, 13.915], [-6.636, 3.362, 13.934], [2.695, 8.614, 13.935], [-2.089, 9.31, 13.902], [-4.632, 10.651, 13.91], [-0.636, 5.354, 13.904], [-3.307, 6.624, 13.906], [-7.322, 5.331, 13.918], [0.732, 7.894, 13.96], [-3.987, 8.611, 13.99], [-4.671, 4.08, 13.962], [0.053, 3.369, 13.992], [1.407, 5.99, 14.004], [-5.347, 5.984, 14.003], [-5.975, 7.99, 14.057], [-2.63, 4.624, 16.021], [-1.311, 7.348, 16.024], [2.686, 8.662, 16.031], [-2.621, 11.329, 16.032], [-1.97, 2.638, 15.996], [-1.967, 9.334, 16.0], [-4.633, 3.98, 16.013], [0.696, 7.993, 16.013], [0.005, 3.321, 16.074], [-3.949, 8.653, 16.075], [-5.314, 5.968, 16.084], [1.375, 6.006, 16.084], [-0.636, 5.334, 16.025], [-3.301, 6.638, 16.026], [-4.627, 10.662, 16.029], [-7.324, 5.318, 16.031], [-5.976, 7.989, 16.058], [0.036, 9.995, 16.128], [-2.636, 4.648, 18.177], [0.035, 3.317, 18.194], [-5.307, 5.986, 18.198], [0.036, 9.994, 18.176], [2.705, 8.658, 18.175], [-2.634, 11.329, 18.174], [-1.301, 7.323, 18.173], [1.372, 5.986, 18.196], [-3.972, 8.656, 18.191], [0.702, 7.987, 18.136], [-4.637, 10.664, 18.157], [-1.976, 9.325, 18.135], [-0.638, 5.322, 18.155], [-5.976, 7.991, 18.159], [-3.302, 6.652, 18.155], [-1.963, 2.651, 18.135], [-7.316, 5.32, 18.161], [-4.641, 3.99, 18.134], [-1.968, 2.647, 20.294], [-7.31, 5.319, 20.296], [-4.636, 3.982, 20.294], [0.704, 7.991, 20.287], [-4.638, 10.662, 20.292], [-1.966, 9.326, 20.285], [-0.632, 5.318, 20.301], [-5.975, 7.989, 20.299], [-3.302, 6.652, 20.301], [1.369, 5.989, 20.296], [-3.97, 8.658, 20.296], [-1.301, 7.324, 20.295], [0.035, 3.314, 20.3], [-5.309, 5.988, 20.3], [-2.634, 4.654, 20.306], [2.709, 8.661, 20.294], [-2.636, 11.333, 20.293], [0.035, 9.994, 20.285], [2.71, 8.659, 22.397], [-2.633, 11.329, 22.392], [0.038, 9.996, 22.407], [1.373, 5.988, 22.395], [-3.971, 8.658, 22.398], [-1.298, 7.322, 22.411], [0.035, 3.315, 22.42], [-5.303, 5.987, 22.418], [-2.634, 4.65, 22.41], [-5.978, 7.99, 22.44], [-3.304, 6.664, 22.457], [-0.627, 5.32, 22.456], [-7.308, 5.324, 22.435], [-4.644, 3.983, 22.457], [-1.966, 2.643, 22.457], [-4.638, 10.664, 22.433], [-1.967, 9.324, 22.43], [0.703, 7.997, 22.433]]}, "structure_relaxed_in_r2scan": {"lattice_angstrom": [[4.007, 8.015, 0.0], [-8.015, 4.007, 0.0], [-2.595, -1.293, 40.521]], "species": ["Ti", "N", "N", "N", "N", "N", "Ti", "Ti", "Ti", "Ti", "N", "N", "N", "N", "Ti", "Ti", "Ti", "Ti", "Ti", "N", "N", "N", "Ti", "N", "Ti", "Ti", "Ti", "Ti", "Ti", "Ti", "N", "N", "N", "N", "Ti", "Se", "Se", "Se", "Se", "Se", "Zn", "Zn", "Zn", "Zn", "Zn", "Se", "Se", "Se", "Se", "Se", "Zn", "Zn", "Zn", "Zn", "Zn", "Se", "Se", "Se", "Se", "Se", "Zn", "Zn", "Zn", "Zn", "Zn", "Se", "Se", "Se", "Se", "Se", "Zn", "Zn", "Zn", "Zn", "Zn", "Se", "Se", "Se", "Se", "Se", "Zn", "Zn", "Zn", "Zn", "Zn", "Se", "Se", "Se", "Se", "Se", "Zn", "Zn", "Zn", "Zn", "Zn", "Se", "Se", "Se", "Se", "Se", "Zn", "Zn", "Zn", "Zn", "Zn", "Se", "Se", "Se", "Se", "Se", "Zn", "Zn", "Zn", "Zn", "Zn", "Se", "Se", "Se", "Se", "Se", "N", "Ti", "N", "N", "N", "Ti", "Ti", "Ti", "Ti", "Ti", "Ti", "N", "Ti", "N", "N", "N", "Ti", "Ti", "Ti", "Ti", "Ti", "N", "N", "N", "N", "Ti", "Ti", "Ti", "Ti", "N", "N", "N", "N", "N", "Ti", "N", "N", "N", "N", "N", "N", "N", "N", "N", "Ti", "Ti", "Ti", "Ti", "Ti", "Ti", "Ti", "Ti", "Ti", "N", "N", "N", "N", "N", "N", "N", "N", "N", "Ti", "Ti", "Ti", "Ti", "Ti", "Ti", "Ti", "Ti", "Ti", "N", "N", "N", "N", "N", "N", "N", "N", "N", "Ti", "Ti", "Ti", "Ti", "Ti", "Ti", "Ti", "Ti", "Ti"], "cartesian_positions_angstrom": [[-0.038, 5.945, -16.118], [-6.054, 3.939, -16.019], [-0.706, 1.276, -15.991], [-3.384, 2.6, -15.993], [-3.387, 9.286, -15.981], [-4.712, 6.612, -15.987], [-4.092, 11.287, -16.063], [-4.016, 4.609, -16.068], [-1.37, 9.905, -16.055], [-6.713, 5.994, -16.055], [1.953, 6.606, -15.966], [-2.035, 5.282, -15.965], [-0.704, 7.936, -15.958], [0.617, 3.949, -15.952], [1.297, 8.614, -16.041], [-2.712, 7.286, -16.029], [-1.387, 3.274, -16.029], [-5.397, 8.603, -16.03], [-6.054, 3.942, -14.047], [-4.051, 11.334, -14.002], [-4.051, 4.564, -14.0], [-6.665, 5.924, -13.975], [2.07, 6.652, -13.926], [-1.427, 9.965, -13.973], [-2.161, 5.237, -13.932], [-0.711, 1.286, -13.896], [-3.411, 9.266, -13.885], [-0.732, 8.072, -13.88], [-3.382, 2.585, -13.881], [-4.686, 6.629, -13.869], [1.332, 8.596, -13.939], [-2.69, 7.303, -13.922], [-1.42, 3.292, -13.937], [-5.406, 8.595, -13.913], [0.65, 3.81, -13.862], [-0.047, 5.954, -12.37], [-0.062, 2.108, -11.411], [0.044, 9.889, -11.392], [-4.151, 6.03, -11.35], [-3.886, 9.913, -11.348], [-2.008, 2.017, -10.026], [-6.128, 5.911, -10.01], [-1.914, 10.101, -10.009], [-2.441, 6.081, -9.74], [2.44, 5.938, -9.72], [-2.018, 4.021, -8.535], [2.014, 8.006, -8.541], [-1.971, 8.073, -8.503], [-6.052, 7.942, -8.504], [-6.018, 4.0, -8.479], [-4.011, 8.009, -7.097], [-4.008, 4.004, -7.087], [0.027, 7.984, -7.09], [-0.028, 4.032, -7.086], [3.998, 8.012, -7.083], [0.006, 10.006, -5.678], [-4.004, 6.011, -5.668], [-4.013, 10.01, -5.668], [-0.008, 2.01, -5.675], [0.0, 6.009, -5.655], [2.004, 6.011, -4.25], [-2.004, 2.004, -4.25], [-2.004, 6.011, -4.25], [-2.004, 10.018, -4.25], [-6.011, 6.011, -4.25], [2.004, 8.014, -2.834], [-2.004, 4.007, -2.834], [-2.004, 8.014, -2.834], [-6.011, 4.007, -2.834], [-6.011, 8.014, -2.834], [-4.007, 8.014, -1.417], [0.0, 0.0, -1.417], [0.0, 4.007, -1.417], [0.0, 8.014, -1.417], [-4.007, 4.007, -1.417], [-4.007, 10.018, 0.0], [0.0, 2.004, 0.0], [0.0, 6.011, 0.0], [0.0, 10.018, 0.0], [-4.007, 6.011, 0.0], [-2.004, 6.011, 1.417], [-2.004, 10.018, 1.417], [-6.011, 6.011, 1.417], [2.004, 6.011, 1.417], [-2.004, 2.004, 1.417], [-2.004, 8.014, 2.834], [-6.011, 4.007, 2.834], [-6.011, 8.014, 2.834], [2.004, 8.014, 2.834], [-2.004, 4.007, 2.834], [0.0, 4.007, 4.25], [0.0, 8.014, 4.25], [-4.007, 4.007, 4.25], [-4.007, 8.014, 4.25], [0.0, 0.0, 4.25], [-0.0, 6.014, 5.671], [0.004, 10.018, 5.658], [-4.001, 6.006, 5.67], [-3.995, 10.024, 5.68], [-0.007, 1.997, 5.679], [-6.009, 6.006, 7.09], [2.008, 6.012, 7.092], [-1.972, 10.045, 7.092], [-2.027, 1.976, 7.094], [-2.0, 6.008, 7.1], [-6.007, 8.011, 8.489], [-2.068, 8.048, 8.507], [-1.932, 3.97, 8.514], [-5.999, 4.019, 8.546], [1.994, 8.0, 8.545], [-3.936, 4.447, 9.735], [-0.074, 7.566, 9.735], [-4.096, 8.115, 10.023], [0.096, 3.904, 10.025], [4.005, 8.008, 10.038], [-3.896, 6.142, 11.361], [-0.011, 5.882, 11.369], [-3.873, 10.066, 11.415], [-0.098, 1.944, 11.419], [0.032, 9.998, 12.394], [-2.617, 4.63, 13.934], [-1.84, 2.674, 13.894], [-1.323, 7.349, 13.939], [-6.627, 3.358, 13.962], [2.686, 8.62, 13.96], [-2.092, 9.301, 13.893], [-4.621, 10.666, 13.909], [-0.652, 5.355, 13.904], [-3.291, 6.626, 13.896], [-7.327, 5.324, 13.902], [0.74, 7.88, 13.942], [-3.989, 8.61, 13.995], [-4.679, 4.097, 13.955], [0.052, 3.368, 13.998], [1.417, 5.988, 14.021], [-5.355, 5.988, 14.018], [-5.976, 7.993, 14.068], [-2.626, 4.648, 16.045], [-1.311, 7.332, 16.053], [2.707, 8.657, 16.058], [-2.633, 11.34, 16.056], [-1.981, 2.643, 15.976], [-1.959, 9.335, 15.977], [-4.633, 3.977, 15.986], [0.697, 8.003, 15.987], [-0.01, 3.314, 16.079], [-3.921, 8.659, 16.073], [-5.315, 5.953, 16.09], [1.365, 6.029, 16.083], [-0.633, 5.326, 16.006], [-3.306, 6.651, 16.007], [-4.635, 10.658, 16.009], [-7.317, 5.324, 16.012], [-5.977, 7.994, 16.04], [0.034, 9.989, 16.138], [-2.635, 4.653, 18.17], [0.032, 3.322, 18.181], [-5.307, 5.987, 18.184], [0.038, 10.0, 18.154], [2.709, 8.66, 18.16], [-2.638, 11.334, 18.16], [-1.306, 7.319, 18.16], [1.372, 5.988, 18.179], [-3.971, 8.655, 18.174], [0.697, 7.986, 18.142], [-4.633, 10.658, 18.156], [-1.974, 9.322, 18.143], [-0.632, 5.325, 18.158], [-5.977, 7.987, 18.141], [-3.307, 6.653, 18.162], [-1.957, 2.65, 18.137], [-7.314, 5.332, 18.174], [-4.643, 3.991, 18.132], [-1.965, 2.648, 20.272], [-7.312, 5.32, 20.273], [-4.642, 3.985, 20.271], [0.702, 7.99, 20.266], [-4.64, 10.663, 20.274], [-1.969, 9.324, 20.265], [-0.633, 5.321, 20.275], [-5.976, 7.991, 20.27], [-3.304, 6.657, 20.276], [1.376, 5.987, 20.271], [-3.984, 8.662, 20.272], [-1.3, 7.323, 20.272], [0.037, 3.323, 20.279], [-5.306, 5.989, 20.278], [-2.639, 4.649, 20.29], [2.705, 8.653, 20.264], [-2.634, 11.326, 20.265], [0.038, 9.997, 20.253], [2.706, 8.661, 22.365], [-2.633, 11.325, 22.36], [0.033, 9.993, 22.371], [1.37, 5.991, 22.364], [-3.974, 8.658, 22.368], [-1.296, 7.329, 22.378], [0.034, 3.312, 22.386], [-5.309, 5.988, 22.385], [-2.64, 4.647, 22.387], [-5.98, 7.992, 22.393], [-3.3, 6.665, 22.4], [-0.631, 5.323, 22.403], [-7.312, 5.311, 22.372], [-4.649, 3.984, 22.411], [-1.965, 2.638, 22.406], [-4.638, 10.667, 22.4], [-1.975, 9.321, 22.375], [0.71, 7.997, 22.378]]}}], "notes_on_the_results": {"notes": ["in cell 1 the two interfaces together are rich in the semiconductor's anions, as the search could choose among a face's endings and add atoms; a real contact with fewer to draw on could have another barrier", "the search could add or remove atoms at the chemical potentials given, as if from a reservoir, and the interface energy includes what that gained; had the two crystals been their only source, with pure elements left over, the same cells would give 2.04 J/m², or less if those elements reacted in turn", "the calculated gap is 0.2 to 0.4 eV narrower than the measured one"]}, "run_times": ["structure search with the learned potential PET-MAD, 6 runs (117 to 231 atoms): 553 to 1,032 s each on 16 vCPUs (AMD EPYC, Intel Xeon).", "r²SCAN relaxation in our DFT code (209 atoms): 395 s on 16 vCPUs (Intel Xeon).", "r²SCAN single point in our DFT code (209 atoms): 1,443 s on 60 vCPUs (AMD EPYC)."]}